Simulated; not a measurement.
{"formula": "LaPtAs", "space_group": "P6_3/mmc", "property": "optical response and colour of a metal", "method": {"name": "r²SCAN", "program": "dft", "known_error": "In our tests on 21 metals, its reflectance near 633 nm missed the measured one by 4 percentage points in the median, but by 19 to 28 in copper, TiN and AuAl₂, and in an earlier test by 38 in VN."}, "notes": ["The spectrum is that of independent particles, without local fields or spin–orbit coupling. The free electrons' damping isn't calculated, but taken as 0.1 eV. The transitions between bands are smeared by 0.1 eV, and their lifetimes, which would smooth peaks and dips, are left out.", "A reflectance is a flat surface's at normal incidence, and the colour is that of its mirror reflection in daylight. They and ε are means over polarisations. The film is free-standing and has that mean ε, and the sunlight is AM1.5G. The sphere is far smaller than the wavelength, and a value for a range is a mean over photon energy. The dip is the lowest clear local minimum from 390 to 750 nm, and its place is only rough.", "r²SCAN misplaces the f levels of La, so the transitions from or to them are unreliable.", "The lowest plasmon is taken as the first energy at which ε₁ rises through zero with an ε₂ under 2, or under 5 if that zero is sharp. The strongest peak of energy loss can lie far higher. Over 8 eV ε₁ often grazes zero, so the plasmon can be many eV wide, and another zero could have counted. Its energy hasn't been tested against measurement."], "structure": {"cell": {"a": 4.369, "c": 8.195}, "sites": [["La", "2a", 0, 0, 0], ["Pt", "2c", "1/3", "2/3", 0.25], ["As", "2d", "1/3", "2/3", 0.75]], "relaxed_in": "r²SCAN", "starting_structure": "a calculated one from the Alexandria database"}, "values": {"unscreened_plasma_energy_of_free_electrons_eV": 1.96, "least_unscreened_plasma_energy_over_polarisations_eV": 1.24, "polarisation_of_plasmon_and_onset": "across c", "lowest_plasmon_eV": 13.72, "interband_onset_eV": null, "reflectance_percent": {"450 nm": 37, "550 nm": 42, "633 nm": 39, "650 nm": 39}, "permittivity_at_633_nm": {"ε1": 7.8, "ε2": 12}, "dip_in_reflectance": {"wavelength_nm": 460, "reflectance_percent": 37}, "interband_ε2": {"0.5 eV": 15, "0.75 eV": 21, "1 eV": 11, "1.25 eV": 30, "1.5 eV": 21, "2 eV": 12, "3 eV": 12, "5 eV": 7.1}, "colour_CIELAB": {"L*": 70, "a*": -3, "b*": 4, "C*": 5}, "sunlight_absorbed_by_an_opaque_piece_percent": 55, "daylight_through_a_10_nm_film_percent": 33, "width_of_hyperbolic_range_eV": 0.0, "absorption_of_a_small_sphere_in_water_um2_per_um3": {"400 to 700 nm": 12, "700 to 1350 nm": 5.3}, "mean_interband_ε2_from_800_to_2500_nm": 20}, "ground_state": {"method": "r²SCAN", "program": "dft", "energy_above_hull_meV_per_atom": 0, "magnetic_order": "none"}, "notes_on_the_results": {"notes": ["The free electrons' plasma energy is 1.96 eV (2.2 across c and 1.2 along c). The plasmon is given for light polarised across c, where the crystal conducts best. That polarisation's ε₁ first rises through zero at 0.33 eV, but with an ε₂ of 26 that is too damped to count as a plasmon. The lowest zero that is sharp, or has little loss, is the plasmon at 13.72 eV.", "Up to 8 eV, the mean ε₂ of the transitions between bands has local peaks of 22 at 0.7 eV, 30 at 1.3 eV and 16 at 3.5 eV. For light polarised across c, the ε₂ of the transitions between bands is already over 1 at 0.3 eV, the lowest energy that is looked at, so no onset is given. A clear window, in which it stays under 1 just above the plasmon, is looked for only where the plasmon lies under 5 eV.", "At 633 nm, depending on the polarisation, it reflects 41% across c and 36% along c, a contrast of 5 points.", "The absorption of a small sphere of it in water has no strong, clear peak between 0.5 and 5 eV, but rises to 51 μm² per μm³ by 5 eV. The sphere's plasmon needs ε₁ near −3.5 and a small ε₂.", "From 6.12 eV to 7.70 eV, ε₁ is negative for one polarisation and positive for another, and that is the widest of several such stretches. But to count as hyperbolic it has to be larger in size than ε₂ in both, and no such range is 0.05 eV wide. Within that stretch it comes nearest at 7.22 eV, where ε is −2.0 + 7.2i across c and 1.7 + 6.2i along c."]}, "run_times": {"this_property": ["r²SCAN single point with independent-particle optics (6 atoms, 600 k-points, 73 empty bands): 16 min on 4 vCPUs (AMD EPYC)."]}}